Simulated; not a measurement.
{"step": "(EtCp)* → cyclo[C(CHCH3)CHCHCHCH]* + H*", "abbreviations": {"EtCp": "ethylcyclopentadienyl, C7H9"}, "face": "NiAl(110)", "about": "Part of a network of reactions for the thermal atomic layer deposition of NiAl on itself. The slab was cut from the crystal at rev-vdW-DF2's lattice (a = 2.881 Å), and is 6.2 Å thick, with its lowest 50% of atoms held and Al and Ni outermost. In rev-vdW-DF2 it had the lowest surface energy of 8 endings of 5 low-index faces that aren't polar, each in its smallest cell, at chemical potentials midway between those of the film's equilibria with its two neighbouring solids. In rev-vdW-DF2's tests of this slab with Cl, CO and an adatom, a finer k-mesh than the energies' moved an energy of adsorption by up to 0.02 eV (1.2%), a wider cell (where the site was the same) by 0.01 eV (1.1%), and more held layers by 0.04 eV (2.9%), where the percentages are of those energies' mean size.", "method": "Plane-wave PAW DFT in our DFT code. rev-vdW-DF2 made the structures and vibrations, from starts that learned potentials proposed, and r²SCAN+rVV10, optB88-vdW and RPBE are single points on those structures. optB88-vdW is close kin to rev-vdW-DF2, so their agreement shows little, and RPBE has no dispersion, so it binds large fragments too weakly. A star marks what is adsorbed. Each fragment is alone in its cell on a clean face, where a film that grows is crowded and rough. Energies are electronic, with no zero-point energy unless they say so. The slab is Al32Ni32, with its lowest 32 atoms held, in a cell of 0.94 nm² by 25 Å, with a dipole correction. Its k-mesh is 2×2 shifted for structures and 3×3 for energies, which are extrapolated from a Gaussian smearing of 0.2 eV. Each energy had a search for lower electronic states. rev-vdW-DF2's also tested for a magnet, and the other methods have spin only where it found one. Wavenumbers are with the slab held still, so by the reduced mass the stretch of a bond to one of its atoms is too low, by up to about half where that atom is much the lighter. Reactants and products are each at their lowest found, and apart, from runs that aren't among those timed here. Atoms count as bonded within 1.22 times the sum of their covalent radii plus 0.1 Å, and hollows of different stacking aren't told apart.", "search": "The learned potential PET-MAD began 18 scans and 40 guesses with the bonds half made, and refined the lowest, which it also tried at 24 other places. Another learned potential climbed from 32 copies of the lowest tops. DFT tried 3 of the lowest paths, and a lower one may exist. Moves between sites and conformers are taken to be faster than the step. One calculator jumped between all these structures, which is the likely cause of any warning on its trajectory's energy.", "known_errors": ["Against 15 barriers of small molecules on Ru, Rh, Ir and NiAl, derived from measurements (three are those of functionals that match molecular beams, one of them RPBE), the mean absolute error was 0.41 eV (46% of the mean size) in rev-vdW-DF2, 0.50 (55%) in r²SCAN+rVV10, 0.35 (39%) in optB88-vdW and 0.16 (18%) in RPBE. On average rev-vdW-DF2 put the 7 from the gas 0.56 eV (77%) too low, the 5 splittings on the surface 0.29 eV (31%) too low and the 3 recombinations 0.28 eV (22%) too high. In rev-vdW-DF2, 29 differences between them of over 0.2 eV (0.87 on average) were 58% off, and 86% had the right sign. So rev-vdW-DF2 missed our pass mark (0.2 eV and 25%, with differences under 50% off and 85% right in sign). RPBE met it. Trends between faces are barely tested. No measured case had a halogen, a precursor or a large ligand, or was on Mo or a silicide.", "A random 162 steps were searched again on PET-MAD alone, about three times as hard and from another seed. In rev-vdW-DF2 its top was over 0.1 eV lower (about 14% of a typical barrier) in 24, and that much higher in 11. Only 10 of the lower ones were converged saddles that lead to the products, and those were at most 0.5 eV lower.", "As a test of the program alone, VASP made r²SCAN+rVV10 single points on the same structures for 1099 steps of smaller fragments without spin. Its barriers differed from our DFT code's by a mean 0.004 eV (0.6% of their mean size), and by at most 0.03."], "outcome": "The top is a saddle that was converged on DFT's forces, with a negative curvature along its mode. DFT relaxations from its two sides gave the structures before and after it. Those could stop at 0.05 eV/Å, so either may be a shelf and no true minimum.", "top_above_the_reactants_eV": {"rev-vdW-DF2": 0.8, "r²SCAN+rVV10": 0.82, "optB88-vdW": 0.84, "RPBE": 0.95, "range": "0.15 eV, 18% of their mean size (0.04 eV without RPBE)"}, "reaction_energy_eV": {"rev-vdW-DF2": 0.2, "r²SCAN+rVV10": 0.15, "optB88-vdW": 0.2, "RPBE": 0.45, "range": "0.30 eV, 120% of their mean size (0.05 eV without RPBE)", "signs": "agree"}, "rates": {"about": "By transition-state theory, at kT/h over the highest in free energy of the top and the two sides, with no tunnelling, diffusion or count of equivalent paths. Where two fragments meet, a constant is per site, and is to be multiplied by both coverages. The adsorbate's atoms vibrate harmonically on a rigid slab, with imaginary modes and those under 50 cm⁻¹ raised to that, which understates the entropy of what is loosely bound.", "°C": [200, 300, 400], "forward": {"rev-vdW-DF2_zero_point_change_to_the_top_eV": -0.19, "rev-vdW-DF2_prefactor_over_the_top_at_300_°C_per_s": "3.6e+12", "log10_rate_constant_per_s": {"rev-vdW-DF2": [5.9, 7.1, 8.0], "r²SCAN+rVV10": [5.8, 7.0, 7.9], "optB88-vdW": [5.5, 6.8, 7.7], "RPBE": [4.4, 5.9, 6.9], "range": [1.5, 1.2, 1.1], "range_without_RPBE": [0.4, 0.3, 0.3]}}, "backward": {"rev-vdW-DF2_zero_point_change_to_the_top_eV": -0.03, "rev-vdW-DF2_prefactor_over_the_top_at_300_°C_per_s": "1.1e+13", "log10_rate_constant_per_s": {"rev-vdW-DF2": [6.8, 8.0, 8.8], "r²SCAN+rVV10": [6.2, 7.5, 8.3], "optB88-vdW": [6.5, 7.7, 8.5], "RPBE": [8.0, 8.9, 9.6], "range": [1.8, 1.4, 1.3], "range_without_RPBE": [0.6, 0.5, 0.5]}}}, "in_rev-vdW-DF2": {"apart": {"(EtCp)*": "C to 1 Al; C to 1 Ni (×2); C to 1 Al and 1 Ni (×2)", "cyclo[C(CHCH3)CHCHCHCH]*": "C to 1 Al (×2); C to 1 Ni (×2); C to 1 Al and 1 Ni", "H*": "H to 1 Al and 2 Ni"}, "along_the_path": {"before": {"eV_against_the_top_on_the_structures_mesh": -0.81, "parting_C5–H7_Å": 1.1, "bonded": "C to 1 Al; C to 1 Ni (×2); C to 1 Al and 1 Ni (×2)"}, "top": {"eV_against_the_top_on_the_structures_mesh": 0.0, "parting_C5–H7_Å": 1.78, "bonded": "H to 1 Ni; C to 1 Ni (×3); C to 1 Al and 1 Ni"}, "after": {"eV_against_the_top_on_the_structures_mesh": -0.44, "parting_C5–H7_Å": 3.52, "bonded": "C to 1 Al (×2); H to 1 Al and 2 Ni; C to 1 Ni (×2); C to 1 Al and 1 Ni (×2)"}}, "at_the_top": {"bonds_to_the_slab_Å": {"H7–Ni(s)": [1.59], "C9–Ni(s)": [2.1], "C11–Ni(s)": [2.24], "C11–Al(s)": [2.37], "C13–Ni(s)": [2.12], "C15–Ni(s)": [2.21]}, "own_bonds_Å": {"C1–C5": 1.5, "C5–C8": 1.39, "C8–C9": 1.46, "C9–C11": 1.44, "C11–C13": 1.49, "C8–C15": 1.46, "C13–C15": 1.44}, "bader_charge_e": -0.93, "bader_charges_e": {"C1": 0.02, "C5": -0.04, "C8": -0.12, "C9": -0.14, "C11": -0.33, "C13": -0.19, "C15": -0.16}, "work_function_eV": {"clean": 4.89, "with_it": 3.86}, "d_band_centre_of_the_bonded_atoms_when_clean_eV": -1.53, "largest_move_of_a_slab_atom_Å": 0.27, "wavenumbers_cm-1": "228i 72 110 117 125 164 199 209 277 320 407 462 559 589 594 681 737 755 760 779 815 868 893 934 941 984 1007 1032 1068 1169 1200 1235 1265 1289 1321 1339 1368 1421 1426 1532 2891 2941 3008 3048 3054 3077 3091 3100", "structure_Å": "C1 0.00 0.00 3.21; H2 -0.48 -0.17 4.19; H3 1.06 -0.27 3.29; H4 -0.46 -0.70 2.48; C5 -0.16 1.42 2.78; H6 0.60 2.14 3.09; H7 0.69 1.37 1.22; C8 -1.38 1.96 2.38; C9 -1.61 3.38 2.11; H10 -0.97 4.15 2.53; C11 -3.03 3.57 1.91; H12 -3.54 4.46 2.29; C13 -3.68 2.24 1.96; H14 -4.68 2.12 2.37; C15 -2.64 1.26 2.14; H16 -2.84 0.26 2.53; Ni(s) 1.51 1.37 -0.14; Ni(s) -1.79 3.81 0.06; Al(s) -4.32 3.75 -0.07; Ni(s) -3.43 1.29 0.08"}}, "run_times": ["a search for a fragment's poses with the learned potential PET-MAD (80 atoms): 451 s on 16 vCPUs (AMD EPYC).", "a search for a step's saddles with the learned potential PET-MAD (80 atoms): 1,248 s on 16 vCPUs (AMD EPYC).", "rev-vdW-DF2 search for a saddle and its ends in our DFT code, with the learned potential PET-MAD choosing the steps (80 atoms): 656 s on 16 vCPUs (AMD EPYC).", "rev-vdW-DF2 relaxation of a slab in our DFT code (64 atoms): 23 s on 16 vCPUs (AMD EPYC).", "rev-vdW-DF2 single point on a slab in our DFT code, with a search for lower electronic states, 3 runs (64 to 80 atoms): 12 to 166 s each on 16 vCPUs (AMD EPYC).", "r²SCAN+rVV10 single point on a slab in our DFT code, with a search for lower electronic states, 2 runs (64 to 80 atoms): 68 to 101 s each on 16 vCPUs (AMD EPYC).", "optB88-vdW single point on a slab in our DFT code, with a search for lower electronic states, 2 runs (64 to 80 atoms): 25 to 32 s each on 16 vCPUs (AMD EPYC).", "RPBE single point on a slab in our DFT code, with a search for lower electronic states, 2 runs (64 to 80 atoms): 17 to 34 s each on 16 vCPUs (AMD EPYC).", "searches for saddles and their ends with a learned potential, and not DFT (80 atoms): 11 s on one shared H100.", "rev-vdW-DF2 force constants of an adsorbate by finite differences in our DFT code, 3 runs (80 atoms): 267 to 303 s each on 16 vCPUs (AMD EPYC)."]}